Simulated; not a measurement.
{"formula": "PbGe2O6", "space_group": "P-31m", "property": "refractive index and optical absorption", "method": {"name": "r²SCAN by independent particles, moved to HSE06's gap, without excitons, local fields, phonons or spin–orbit coupling", "program": "dft", "known_error": "In our tests on 54 crystals with direct gaps over 1.2 eV, it missed the refractive index measured below the gap by 3% on average, while Abbe numbers were about a quarter too high, and absorption near the edge was often only half the measured."}, "notes": ["The onsets share the error of HSE06's gap. In our tests on 31 oxides and halides of Zn, Cd, Ga, In, Ge, Sn or Sb, HSE06's gap was nearly always narrower than the measured one, by 0.55 eV on average."], "caution": "Some of these results are doubtful; see the notes after them.", "values": {"refractive_index_at_long_wavelengths": 2.2, "electronic_permittivity": 4.82, "refractive_index_at_589_nm": 2.35, "refractive_index_at_589_nm_by_polarisation": {"across c": 2.37, "along c": 2.33}, "birefringence_at_long_wavelengths": 0.045, "birefringence_at_589_nm": 0.039, "abbe_number": null, "onset_of_direct_absorption_at_1_per_μm_eV": 1.78, "onset_above_band_gap_eV": 0.13, "onset_of_direct_absorption_at_10_per_μm_eV": 4.07, "direct_absorption_at_589_nm_per_μm": 2.2, "efficiency_of_an_ideal_solar_cell_0.5_μm_thick_by_direct_absorption_percent": 23.8}, "structure": {"cell": {"a": 4.949, "c": 4.579}, "sites": [["Pb", "1a", 0, 0, 0], ["Ge", "2d", "1/3", "2/3", 0.5], ["O", "6k", 0.3644, 0, 0.2757]], "relaxed_in": "r²SCAN", "starting_structure": "a calculated one, made by putting other elements into a structure from the Materials Project or the Crystallography Open Database and relaxing it with the learned potential PET-OMat"}, "ground_state": {"method": "r²SCAN", "program": "dft", "energy_above_hull_meV_per_atom": 5, "magnetic_order": "none"}, "notes_on_the_results": {"notes": ["Every transition is moved up by 1.02 eV, which makes the least direct gap 1.74 eV, as in HSE06. The band gap in HSE06 is 1.65 eV, and without phonons nothing is absorbed between the two.", "The transition across r²SCAN's least direct gap, at Γ, is allowed: its Kane energy 2|p|²/m is 1.23 eV, as a mean over polarisations (0.00 across c and 3.7 along c).", "Some polarisation reaches 1 per μm at 1.74 eV, and at 2.16 eV all of them do, a spread of 0.42 eV. By axis, it is first reached at 2.16 eV across c and 1.74 eV along c.", "Up to 9 eV, the mean ε₂, smoothed by 0.1 eV, has peaks of 5.7 at 4.8 eV and 3.1 at 8.6 eV.", "Light of 589 nm lies above the direct gap, so the index there is the real part of a complex one, which we haven't tested and which can change fast with the wavelength. The mean index doesn't rise from 656 nm to 486, where it is 2.35 and 2.30, so it has no Abbe number.", "Sunlight (AM1.5G) offers 24.0 mA/cm² above the band gap of 1.65 eV, of which a film 500 nm thick on a mirror, with no reflection at its front, absorbs 19.2 by direct transitions. With only the radiative loss of a perfect absorber with that gap, a film's efficiency would be 23.8%. That is as uncertain as the absorption near the edge.", "The shift exceeds the gap that it corrects, so the strength of the absorption near the edge is uncertain. If p, d or f levels of Pb form a band edge, spin–orbit coupling mixes them, which can shrink the spread between polarisations.", "The remaining notes are on the crystal's structure and ground state.", "At its size, the gap in r²SCAN is typically 20 to 40% too narrow, by our tests, and can be under half the real one."]}, "run_times": {"this_property": ["HSE06 single point with band energies (9 atoms, 150 k-points, bands at 3 k-points): 20 s on 16 vCPUs (Intel Xeon).", "r²SCAN single point with independent-particle optics (9 atoms, 392 k-points, 63 bands, k·p interpolation between the k-points): 42 s on 4 vCPUs (Intel Xeon).", "r²SCAN single point with independent-particle optics (9 atoms, 392 k-points, 1 k-point for the optics, 12 empty bands): 18 s on 4 vCPUs (Intel Xeon).", "Together these used 9.3 vCPU-minutes."]}}